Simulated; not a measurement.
{"formula": "InAsS3", "space_group": "Cmc2_1", "property": "point defect", "of": {"defect": "Ge on As's site"}, "method": {"name": "r²SCAN+rVV10 supercell at one k-point, searched from several starting structures in PBEsol, corrected for its size, and set against HSE06's band edges", "program": "VASP 6.6.1, with our DFT code for the band edges and the permittivity, and pydefect 0.10.1 for the correction"}, "notes": ["Charges from +1 to −1 were calculated, in a supercell of 50 atoms whose images lie 9.7 Å apart. There, at one mean-value k-point, away from Γ, VASP relaxed nine defect structures with PBEsol, and then, with r²SCAN+rVV10, the best at each charge that the defect held. A relaxation stops, often at its first step in the second functional, once it is predicted to gain under 4 meV more in the first or 8 meV in the second, and that gain is counted. One that runs out of steps may have up to 50 meV left. The size correction (after Kumagai and Oba) uses a static permittivity of 8 to 96 by axis.", "Only the nearest neighbours are listed, so longer bonds may be left out.", "The remaining notes are on the crystal's structure and ground state.", "The gap in r²SCAN+rVV10 is typically 20 to 30% too narrow, by our tests."], "caution": "Some of these results are doubtful; see the notes after them.", "structure": {"cell": {"a": 3.692, "b": 18.704, "c": 6.313}, "sites": [["In", "4a", 0, 0.164, 0], ["As", "4a", 0, 0.3546, 0.001], ["S", "4a", 0, 0.0803, 0.3419], ["S", "4a", 0, 0.2505, 0.6501], ["S", "4a", 0, 0.4137, 0.3225]], "relaxed_in": "r²SCAN+rVV10", "starting_structure": "a calculated one from the Alexandria database"}, "values": {"host_band_gap_eV": 1.5, "stable_charges": [1, -1], "transition_levels": [{"charges": "+1/-1", "above_valence_band_eV": 0.64, "below_conduction_band_eV": 0.85}], "formation_energy_with_fermi_level_at_valence_band_top_eV": {"+1": -0.11, "0": 0.63, "-1": 1.17}, "formation_energy_with_fermi_level_in_mid_gap_eV": 0.42, "growth_for_these_energies": {"favours_the_defect": "most", "chemical_potentials_from_elements_at_0_K_eV": {"Ge": -0.78, "As": -0.12}, "in_equilibrium_with": ["the phases into which the crystal would decompose, in its place", "solid As₂S₃ from the Materials Project", "solid As₄S₄ from the Materials Project", "solid GeS₂ from the Materials Project"]}, "capture_of_a_carrier": {"charge_before": 0, "captures": "electron", "zero_phonon_line_eV": 0.96, "relaxation_energy_eV": 0.41, "mean_phonon_energy_meV": 28, "huang_rhys_factor": 14.4, "classical_barrier_to_nonradiative_capture_eV": 0.18, "emission_peak_if_radiative_eV": 0.55, "emission_width_at_300_K_eV": 0.36}}, "ground_state": {"method": "r²SCAN+rVV10", "program": "our DFT code", "energy_above_hull_meV_per_atom": 40, "magnetic_order": "none"}, "notes_on_the_results": {"notes": ["Aligned by the mean electrostatic potential, HSE06's valence-band top lies 0.21 eV below r²SCAN+rVV10's, and its conduction-band bottom 0.17 eV above r²SCAN+rVV10's, whose gap is 1.12 eV with the supercell's settings. Unless it is said below, a deep level stays put while those edges move, so its depth changes by that edge's shift.", "The level (+1/−1) takes more than one electron at once (negative U), and there the charge 0 lies 0.10 eV higher.", "At a charge of −1, it has 6 S at 2.40 to 2.92 Å, where As had 6 S at 2.31 to 2.95 Å. At a charge of +1, it has 5 S at 2.31 to 2.69 Å, where As had 4 S at 2.31 to 2.86 Å.", "These energies put the crystal 40 meV per atom above its competing phases of other formulas, so it is taken as level with them, which narrows the chemical potentials' range or fixes them.", "At a charge of 0 the defect can capture an electron from the conduction-band bottom, which frees 0.96 eV. The atoms then move, by 2.3 amu^½ Å in mass-weighted distance, and give 0.41 eV to phonons, so the emission peaks at 0.55 eV. Of that relaxation, 0.16 eV is the correction for the cell's size, mostly for the ions' polarisation beyond it. The motion and its forces are only those within the cell. By the forces that set off that motion, the phonons' mean energy is 28 meV, and so the Huang–Rhys factor is 14. That makes the band 0.25 eV wide at half its height in the cold, and 0.36 eV at 300 K. The two states' parabolas cross 0.18 eV up, which is the classical barrier to capture without light. Any error in HSE06's gap passes into these energies. This capture is at the level (0/−1), 0.54 eV above the valence-band top and 0.96 eV below the conduction-band bottom. That isn't among the levels above, since the state at a charge of 0 misses being stable by 0.10 eV where it comes nearest. In that state, with one unpaired electron and 39% of the atoms' spin on one Ge and one S, it has 5 S at 2.35 to 2.74 Å, where As had 4 S at 2.31 to 2.86 Å. Stiff modes rule the phonons' mean energy, so the Huang–Rhys factor is a lower bound. In our tests in GaN, this method's emission peaks were 0.15 to 0.9 eV too low.", "With the Fermi level less than 0.11 eV above the valence-band top, or less than 0.33 eV below the conduction-band bottom, its energy is below zero, so it would form until it had pushed the Fermi level back."], "on_the_method": {"known_error": "Twenty donors' levels were 0.15 eV from measured ones on average, but the seven deeper than 0.1 eV were 0.4 off and the worst 1.4; formation energies were 0.5 eV off for Schottky and Frenkel pairs, nearly all in halides, and a like calculation of neutral oxygen vacancies was 0.8 eV off."}}, "run_times": {"this_property": ["Our DFT code, r²SCAN single point, 2 runs (10 atoms): 10 s (40 k-points) and 15 s (200 k-points) on 4 vCPUs (AMD EPYC).", "Our DFT code, r²SCAN single point with band energies, 3 runs (10 atoms, 40 k-points): from 10 s (bands at 8 k-points) to 21 s (bands at 63 k-points) on 4 vCPUs (AMD EPYC), summing to 45 s.", "Our DFT code, HSE06 single point with band energies (10 atoms, 100 k-points, bands at 2 k-points): 2.2 min on 16 vCPUs (Intel Xeon).", "Our DFT code, r²SCAN single point with band energies (10 atoms, 135 k-points, bands at 4 k-points): 17 s on 4 vCPUs (Intel Xeon).", "Our DFT code, r²SCAN DFPT Γ-point phonons, permittivity and Born charges with their ground state (10 atoms, 60 k-points, 240-point k-mesh for the density and further k-points of its own for the field's response): 67 s on 16 vCPUs (Intel Xeon).", "pydefect, finite-size charge corrections, 10 runs: 2 to 3 s each on 4 vCPUs (Intel Xeon), summing to 21 s.", "Its runs, timed or not, include those on the perfect crystal, and any on an element, but not those behind its hull of competing phases."]}}